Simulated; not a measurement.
{"formula": "CaY3Rh8", "space_group": "R3m", "property": "orbital make-up of the electronic states", "method": {"name": "r²SCAN, with Löwdin's projections of the states", "program": "our DFT code", "known_error": "In our tests on 61 crystals, our DFT code and VASP agreed within 0.05 eV on a centre and 1 point on a share nine times in ten, but another choice of orbitals often changes a share by 10 to 60% of itself, and typically moves a centre by 0.1 eV, or by 0.3 for an early metal's d and 0.7 for a metal's p."}, "notes": ["Our DFT code projects the states on free atoms' orbitals, made orthogonal by Löwdin's method, and our own script averages over energy, so counts and shares are approximate.", "A shell's centre is the mean energy of the middle 80% of its filled states, over all its element's atoms, and its marks are the means around their 10% and 90% points. Its count includes its share of the bonds, so a formally empty shell has one too.", "Energies are from the Fermi level, and states are counted down to −12 eV, or −17 for Y 4d. A shell may have gaps between its marks, so its centre is a mean and needn't be a level. Weight in a distant band can pull a mark far out, and the centre too.", "Densities of states are of both spins, and are converged to about 5%, except beside narrow peaks and in dips. Those at the Fermi level are averaged over about 0.1 eV, so beside a steep edge they take in its tail.", "The rest of the states lies in shells that aren't named, such as most elements' outer s, or in no orbital, as between the atoms. Most metals' empty p shells aren't projected on, so their neighbours' counts and shares take in part of that weight.", "The empty d shell of Ca is projected on for the shares, and not for the counts.", "The d shells of Ca and Y are wide enough to take in part of the neighbours' states, so their weight in the filled states and at the Fermi level can be too high."], "structure": {"cell": {"a": 5.302, "c": 25.973}, "sites": [["Ca", "3a", 0, 0, 0], ["Y", "3a", 0, 0, 0.1237], ["Y", "3a", 0, 0, 0.5011], ["Y", "3a", 0, 0, 0.6275], ["Rh", "3a", 0, 0, 0.3131], ["Rh", "3a", 0, 0, 0.8131], ["Rh", "9b", 0.166, 0.834, 0.3971], ["Rh", "9b", 0.1672, 0.8328, 0.8957]], "relaxed_in": "r²SCAN", "starting_structure": "a calculated one from the Alexandria database"}, "values": {"filled_shells": {"Y 4d": {"electrons_per_atom": 2.0, "centre_eV": -2.51, "lower_mark_eV": -4.3, "upper_mark_eV": -0.8}, "Rh 4d": {"electrons_per_atom": 8.3, "centre_eV": -2.47, "lower_mark_eV": -4.3, "upper_mark_eV": -0.6}}, "states_at_the_fermi_level_per_eV_per_atom": 0.53, "mean_states_per_eV_per_atom_in_ranges_from_the_fermi_level": {"−1.5 to 0 eV": 1.26, "−0.3 to 0 eV": 0.83, "0 to 0.3 eV": 0.51, "0 to 1.5 eV": 0.61}, "shares_at_the_fermi_level_percent": {"Rh 4d": 75, "Y 4d": 14, "Ca 3d": 2, "the rest": 8}, "states_at_the_fermi_level_per_eV_per_atom_of_its_element": {"Ca 3d": 0.15, "Y 4d": 0.3, "Rh 4d": 0.6}}, "ground_state": {"method": "r²SCAN", "program": "our DFT code", "energy_above_hull_meV_per_atom": 0, "magnetic_order": "none"}, "notes_on_the_results": {"notes": ["Within 1.5 eV of the Fermi level the density of states, per eV and atom and averaged over about 0.1 eV, is highest (2.13) at −0.90 eV. Within 1.5 eV of the Fermi level it is lowest (0.46) at +0.35 eV."]}, "run_times": {"this_property": ["Our DFT code, r²SCAN single point with density of states, 2 runs (12 atoms, 8×8×8 k-mesh, 15×15×15 k-mesh for the density of states): 90 to 92 s each on 16 vCPUs (AMD EPYC).", "Of these, the runs added for the analysis of the shells (methods run: r²SCAN) used 25 vCPU-minutes.", "Of these, the runs added for the analysis of the Fermi level (methods run: r²SCAN) used 24 vCPU-minutes.", "A calculation may also rest on runs that weren't added for it."]}}